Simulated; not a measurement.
{"formula": "KZnBr3·2H2O", "space_group": "P2_1/c", "property": "electric field gradients and quadrupole couplings", "method": {"name": "r²SCAN", "program": "dft", "known_error": "In our tests on 74 crystals, 83 quadrupole couplings of various elements lay typically 10% from the measured ones, and within 25% four times in five, though small ones can be far off."}, "notes": ["The gradients are for atoms at rest. Vzz is the tensor's principal value of largest size. A coupling is the size of eQVzz/h, for the isotope's tabulated quadrupole moment Q (Stone, IAEA, INDC(NDS)-0833, 2021). A site's number counts its element's sites in the structure's order.", "Our tests had no ²H. Where water or a CH₃, NH₃ or NH₄ group turns, a measured coupling is an average, and can be far smaller.", "The remaining notes are on the crystal's structure and ground state.", "The gap in r²SCAN is typically 20 to 30% too narrow, by our tests."], "caution": "Some of these results are doubtful; see the notes after them.", "structure": {"cell": {"a": 6.663, "b": 12.352, "c": 11.109, "beta": 116.49}, "sites": [["K", "4e", 0.2322, 0.1708, 0.4955], ["Zn", "4e", 0.502, 0.0743, 0.2422], ["O", "4e", 0.0777, 0.6855, 0.6813], ["O", "4e", 0.4009, 0.6879, 0.3531], ["H", "4e", -0.0018, 0.6383, 0.7149], ["H", "4e", 0.1457, 0.6373, 0.6411], ["H", "4e", 0.2739, 0.7353, 0.2936], ["H", "4e", 0.3632, 0.6584, 0.4215], ["Br", "4e", 0.1139, 0.107, 0.1698], ["Br", "4e", 0.2719, 0.6029, 0.0228], ["Br", "4e", 0.4266, 0.0996, 0.8267]], "relaxed_in": "r²SCAN", "starting_structure": "a calculated one from the Materials Project"}, "values": {"sites": {"K": {"Vzz_1e21_V_per_m2": -0.86, "asymmetry": 0.93, "isotope": "39K", "quadrupole_coupling_size_MHz": 1.26, "highest_NQR_line_MHz": 0.714}, "Zn": {"Vzz_1e21_V_per_m2": 1.56, "asymmetry": 1.0, "isotope": "67Zn", "quadrupole_coupling_size_MHz": 4.6, "highest_NQR_line_MHz": 1.22}, "O1": {"Vzz_1e21_V_per_m2": -14.9, "asymmetry": 0.77, "isotope": "17O", "quadrupole_coupling_size_MHz": 9.22, "highest_NQR_line_MHz": 2.53}, "O2": {"Vzz_1e21_V_per_m2": -13.1, "asymmetry": 0.74, "isotope": "17O", "quadrupole_coupling_size_MHz": 8.08, "highest_NQR_line_MHz": 2.23}, "H1": {"Vzz_1e21_V_per_m2": 4.1, "asymmetry": 0.11, "isotope": "2H", "quadrupole_coupling_size_MHz": 0.283, "highest_NQR_line_MHz": 0.22}, "H2": {"Vzz_1e21_V_per_m2": 4.09, "asymmetry": 0.11, "isotope": "2H", "quadrupole_coupling_size_MHz": 0.282, "highest_NQR_line_MHz": 0.22}, "H3": {"Vzz_1e21_V_per_m2": 2.72, "asymmetry": 0.15, "isotope": "2H", "quadrupole_coupling_size_MHz": 0.188, "highest_NQR_line_MHz": 0.148}, "H4": {"Vzz_1e21_V_per_m2": 3.97, "asymmetry": 0.1, "isotope": "2H", "quadrupole_coupling_size_MHz": 0.274, "highest_NQR_line_MHz": 0.212}, "Br1": {"Vzz_1e21_V_per_m2": 24.1, "asymmetry": 0.1, "Vzz_axis": "towards a neighbouring Zn", "isotope": "79Br", "quadrupole_coupling_size_MHz": 180, "highest_NQR_line_MHz": 90.2}, "Br2": {"Vzz_1e21_V_per_m2": 23.0, "asymmetry": 0.07, "Vzz_axis": "towards a neighbouring Zn", "isotope": "79Br", "quadrupole_coupling_size_MHz": 172, "highest_NQR_line_MHz": 86.0}, "Br3": {"Vzz_1e21_V_per_m2": 21.3, "asymmetry": 0.16, "Vzz_axis": "towards a neighbouring Zn", "isotope": "79Br", "quadrupole_coupling_size_MHz": 159, "highest_NQR_line_MHz": 80.0}}}, "ground_state": {"method": "r²SCAN", "program": "dft", "energy_above_hull_meV_per_atom": 0, "magnetic_order": "none"}, "notes_on_the_results": {"notes": ["By Löwdin's projections, Br1's p orbital along the axis of Vzz holds 1.78 electrons, and the two across it 1.95 each on average; Br2's p orbital along the axis of Vzz holds 1.79 electrons, and the two across it 1.95 each on average; Br3's p orbital along the axis of Vzz holds 1.79 electrons, and the two across it 1.94 each on average. These counts move charge from anions to cations, so they compare only between sites with like neighbours, and to about 0.03 electron. In our tests an imbalance of under 0.2 electron followed the gradient poorly.", "Where the asymmetry is near 1, Vzz's sign and axis say little."]}, "run_times": {"this_property": ["r²SCAN single point with electric field gradients (44 atoms, 48 k-points): 20 s on 16 vCPUs (AMD EPYC).", "r²SCAN single point (44 atoms, 48 k-points): 28 s on 16 vCPUs (AMD EPYC).", "Together these used 13 vCPU-minutes."]}}